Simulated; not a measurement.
{"series": "Core levels after adsorption of MeCHO on the metals, nitrides and oxides that meet in selective deposition", "what_changes": "the surface", "about": "These values are gathered from the members' own records, and the series may have further members that aren't given here. A pair of members is compared in the methods that have both. The methods disagree on it if two put it in opposite orders, each by more than any stated margin, and it's otherwise too close to tell if one is within that margin. Signs are counted likewise. A percentage is null where the mean size is within the margin. Agreement between methods doesn't show that they're right.", "quantities": [{"quantity": "O 1s binding energy from the Fermi level, in eV", "methods_and_checks": ["Plane-wave PAW DFT in VASP 6.6.1, as the difference of total energies with and without a core hole, corrected on a surface for the hole's periodic images. Each functional takes the same structure, which r²SCAN+rVV10 in our DFT code relaxed, mostly from a learned potential's proposal. Each element's binding energies are tied to one measured line, so the functionals' agreement on their size shows little, and it's their changes between members that test them. The runs have a frozen core, and on our test molecules r²SCAN's 2p shifts of Al, Si, P and S were on average 6 to 7% larger than all-electron PySCF's, by up to 0.6 eV, and some metals' were off by as large a share or more. A small shift whose initial- and final-state parts nearly cancel can be off by a larger one. A member with unlike atoms of an element gives the sort that its note names. Unless the quantity names an element, that atom can be of another element from one member to the next, as the one that binds comes first. Outside metals each face has its own zero, its vacuum level, so a change of binding energy between faces includes that of their potentials, and spectra wouldn't show it as it stands. Members can differ in their site and coverage, and their own records have the known errors."], "members": [{"member": "bare Cu(111)", "note": "1s of O in MeCHO, bonded to C, and to Cu of the surface", "r²SCAN": 531.79, "RPBE": 531.67, "PBEsol": 531.79}, {"member": "bare Co(0001)", "note": "1s of O in MeCHO, bonded to C, and to 3 Co of the surface", "r²SCAN": 531.35, "RPBE": 531.44, "PBEsol": 531.64}, {"member": "bare Ru(0001)", "note": "1s of O in MeCHO, bonded to C, and to 2 Ru of the surface", "r²SCAN": 530.92, "RPBE": 530.97, "PBEsol": 531.15}, {"member": "Ru(0001), with a quarter layer of O in hcp hollows (2×2)", "note": "1s of O in MeCHO, bonded to C, and to Ru of the surface", "r²SCAN": 532.08, "RPBE": 531.97, "PBEsol": 532.11}, {"member": "bare Mo(110)", "note": "1s of O in MeCHO, bonded to C, and to 2 Mo of the surface", "r²SCAN": 531.2, "RPBE": 531.25, "PBEsol": 531.43}, {"member": "Mo(110), with half a layer of O in threefold hollows (2×1)", "note": "1s of O in MeCHO, bonded to C, and to 2 Mo of the surface", "r²SCAN": 531.12, "RPBE": 531.19, "PBEsol": 531.38}, {"member": "bare W(110)", "note": "1s of O in MeCHO, bonded to C, and to 2 W of the surface; its sort is unchecked against measurements", "r²SCAN": 531.44, "RPBE": 531.51, "PBEsol": 531.68}, {"member": "bare TiN(100)", "note": "1s of O in MeCHO, bonded to C, and to Ti of the surface; its sort is unchecked against measurements", "r²SCAN": 530.51, "RPBE": 530.48, "PBEsol": 530.6}], "agreement": {"margin": 0.1, "all methods": {"on_each_member's_sign": {"agree": 8, "disagree": 0}, "on_each_pair's_order": {"agree": 26, "disagree": 0, "too_close_to_tell": 2}}, "RPBE against r²SCAN": {"on_each_member's_sign": {"agree": 8, "disagree": 0}, "on_each_pair's_order": {"agree": 26, "disagree": 0, "too_close_to_tell": 2}, "mean_difference": 0.00875, "mean_absolute_difference_as_percent_of_the_mean_size": 0.0, "mean_absolute_difference_in_changes_between_members_as_percent_of_their_mean_size": 16.2}, "PBEsol against r²SCAN": {"on_each_member's_sign": {"agree": 8, "disagree": 0}, "on_each_pair's_order": {"agree": 26, "disagree": 0, "too_close_to_tell": 2}, "mean_difference": 0.171, "mean_absolute_difference_as_percent_of_the_mean_size": 0.0, "mean_absolute_difference_in_changes_between_members_as_percent_of_their_mean_size": 22.1}}}, {"quantity": "shift from free MeCHO's O bonded to C, in eV", "methods_and_checks": ["Plane-wave PAW DFT in VASP 6.6.1, as the difference of total energies with and without a core hole, corrected on a surface for the hole's periodic images. Each functional takes the same structure, which r²SCAN+rVV10 in our DFT code relaxed, mostly from a learned potential's proposal. Each element's binding energies are tied to one measured line, so the functionals' agreement on their size shows little, and it's their changes between members that test them. The runs have a frozen core, and on our test molecules r²SCAN's 2p shifts of Al, Si, P and S were on average 6 to 7% larger than all-electron PySCF's, by up to 0.6 eV, and some metals' were off by as large a share or more. A small shift whose initial- and final-state parts nearly cancel can be off by a larger one. A member with unlike atoms of an element gives the sort that its note names. Unless the quantity names an element, that atom can be of another element from one member to the next, as the one that binds comes first. Outside metals each face has its own zero, its vacuum level, so a change of binding energy between faces includes that of their potentials, and spectra wouldn't show it as it stands. Members can differ in their site and coverage, and their own records have the known errors."], "members": [{"member": "bare Cu(111)", "note": "1s of O in MeCHO, bonded to C, and to Cu of the surface; counted from free MeCHO's O bonded to C", "r²SCAN": -1.81, "RPBE": -2.15, "PBEsol": -1.85}, {"member": "bare Co(0001)", "note": "1s of O in MeCHO, bonded to C, and to 3 Co of the surface; counted from free MeCHO's O bonded to C", "r²SCAN": -2.09, "RPBE": -2.21, "PBEsol": -1.82}, {"member": "bare Ru(0001)", "note": "1s of O in MeCHO, bonded to C, and to 2 Ru of the surface; counted from free MeCHO's O bonded to C", "r²SCAN": -2.48, "RPBE": -2.59, "PBEsol": -2.24}, {"member": "Ru(0001), with a quarter layer of O in hcp hollows (2×2)", "note": "1s of O in MeCHO, bonded to C, and to Ru of the surface; counted from free MeCHO's O bonded to C", "r²SCAN": -1.16, "RPBE": -1.43, "PBEsol": -1.14}, {"member": "bare Mo(110)", "note": "1s of O in MeCHO, bonded to C, and to 2 Mo of the surface; counted from free MeCHO's O bonded to C", "r²SCAN": -2.62, "RPBE": -2.73, "PBEsol": -2.39}, {"member": "Mo(110), with half a layer of O in threefold hollows (2×1)", "note": "1s of O in MeCHO, bonded to C, and to 2 Mo of the surface; counted from free MeCHO's O bonded to C", "r²SCAN": -2.24, "RPBE": -2.34, "PBEsol": -2.03}, {"member": "bare W(110)", "note": "1s of O in MeCHO, bonded to C, and to 2 W of the surface; counted from free MeCHO's O bonded to C; its sort is unchecked against measurements", "r²SCAN": -2.09, "RPBE": -2.24, "PBEsol": -1.96}, {"member": "bare TiN(100)", "note": "1s of O in MeCHO, bonded to C, and to Ti of the surface; counted from free MeCHO's O bonded to C; its sort is unchecked against measurements", "r²SCAN": -5.23, "RPBE": -5.33, "PBEsol": -5.05}, {"member": "hydroxylated monoclinic HfO₂(-111), with 2.3 terminal OH and 2.3 bridging OH per nm²", "note": "1s of O in MeCHO, bonded to C, and to Hf of the surface; counted from free MeCHO's O bonded to C; its sort is unchecked against measurements", "r²SCAN": -2.76, "HSE06": -2.8, "PBEsol": -2.77}, {"member": "amorphous SiO₂ with 4.1 OH per nm²", "note": "1s of O in MeCHO (which has no bond to the surface), bonded to C; counted from free MeCHO's O bonded to C; its own record has a doubt; its sort is unchecked against measurements. Its energy was slow to settle, probably as electrons drifted into a level that the hole pulls down, so every functional's value may include some or all of that transfer.", "HSE06": 0.59, "PBEsol": 0.53}, {"member": "α-cristobalite SiO₂(101) with 4.9 single silanols per nm²", "note": "1s of O in MeCHO (which has no bond to the surface), bonded to C; counted from free MeCHO's O bonded to C; its own record has a doubt; its sort is unchecked against measurements. Its energy was slow to settle, probably as electrons drifted into a level that the hole pulls down, so every functional's value may include some or all of that transfer.", "HSE06": 0.46, "PBEsol": 0.39}]}, {"quantity": "C 1s binding energy from the Fermi level, in eV", "methods_and_checks": ["Plane-wave PAW DFT in VASP 6.6.1, as the difference of total energies with and without a core hole, corrected on a surface for the hole's periodic images. Each functional takes the same structure, which r²SCAN+rVV10 in our DFT code relaxed, mostly from a learned potential's proposal. Each element's binding energies are tied to one measured line, so the functionals' agreement on their size shows little, and it's their changes between members that test them. The runs have a frozen core, and on our test molecules r²SCAN's 2p shifts of Al, Si, P and S were on average 6 to 7% larger than all-electron PySCF's, by up to 0.6 eV, and some metals' were off by as large a share or more. A small shift whose initial- and final-state parts nearly cancel can be off by a larger one. A member with unlike atoms of an element gives the sort that its note names. Unless the quantity names an element, that atom can be of another element from one member to the next, as the one that binds comes first. Outside metals each face has its own zero, its vacuum level, so a change of binding energy between faces includes that of their potentials, and spectra wouldn't show it as it stands. Members can differ in their site and coverage, and their own records have the known errors."], "members": [{"member": "bare Cu(111)", "note": "1s of C in MeCHO, bonded to H, O and C", "r²SCAN": 285.87, "RPBE": 285.68, "PBEsol": 285.82}, {"member": "bare Co(0001)", "note": "1s of C in MeCHO, bonded to H, O and C, and to Co of the surface", "r²SCAN": 284.7, "RPBE": 284.83, "PBEsol": 284.97}, {"member": "bare Ru(0001)", "note": "1s of C in MeCHO, bonded to H, O and C, and to 2 Ru of the surface", "r²SCAN": 285.6, "RPBE": 285.61, "PBEsol": 285.75}, {"member": "Ru(0001), with a quarter layer of O in hcp hollows (2×2)", "note": "1s of C in MeCHO, bonded to H, O and C", "r²SCAN": 285.56, "RPBE": 285.4, "PBEsol": 285.53}, {"member": "bare Mo(110)", "note": "1s of C in MeCHO, bonded to H, O and C, and to 2 Mo of the surface", "r²SCAN": 285.46, "RPBE": 285.49, "PBEsol": 285.63}, {"member": "Mo(110), with half a layer of O in threefold hollows (2×1)", "note": "1s of C in MeCHO, bonded to H, O and C, and to 2 Mo of the surface", "r²SCAN": 284.89, "RPBE": 284.94, "PBEsol": 285.1}, {"member": "bare W(110)", "note": "1s of C in MeCHO, bonded to H, O and C, and to 2 W of the surface; its sort is unchecked against measurements", "r²SCAN": 285.69, "RPBE": 285.72, "PBEsol": 285.85}, {"member": "bare TiN(100)", "note": "1s of C in MeCHO, bonded to H, O and C, and to Ti of the surface; its sort is unchecked against measurements", "r²SCAN": 284.55, "RPBE": 284.51, "PBEsol": 284.6}], "agreement": {"margin": 0.1, "all methods": {"on_each_member's_sign": {"agree": 8, "disagree": 0}, "on_each_pair's_order": {"agree": 23, "disagree": 0, "too_close_to_tell": 5}}, "RPBE against r²SCAN": {"on_each_member's_sign": {"agree": 8, "disagree": 0}, "on_each_pair's_order": {"agree": 23, "disagree": 0, "too_close_to_tell": 5}, "mean_difference": -0.0175, "mean_absolute_difference_as_percent_of_the_mean_size": 0.0, "mean_absolute_difference_in_changes_between_members_as_percent_of_their_mean_size": 21.4}, "PBEsol against r²SCAN": {"on_each_member's_sign": {"agree": 8, "disagree": 0}, "on_each_pair's_order": {"agree": 23, "disagree": 0, "too_close_to_tell": 5}, "mean_difference": 0.116, "mean_absolute_difference_as_percent_of_the_mean_size": 0.0, "mean_absolute_difference_in_changes_between_members_as_percent_of_their_mean_size": 23.2}}}, {"quantity": "shift from free MeCHO's C bonded to H, O and C, in eV", "methods_and_checks": ["Plane-wave PAW DFT in VASP 6.6.1, as the difference of total energies with and without a core hole, corrected on a surface for the hole's periodic images. Each functional takes the same structure, which r²SCAN+rVV10 in our DFT code relaxed, mostly from a learned potential's proposal. Each element's binding energies are tied to one measured line, so the functionals' agreement on their size shows little, and it's their changes between members that test them. The runs have a frozen core, and on our test molecules r²SCAN's 2p shifts of Al, Si, P and S were on average 6 to 7% larger than all-electron PySCF's, by up to 0.6 eV, and some metals' were off by as large a share or more. A small shift whose initial- and final-state parts nearly cancel can be off by a larger one. A member with unlike atoms of an element gives the sort that its note names. Unless the quantity names an element, that atom can be of another element from one member to the next, as the one that binds comes first. Outside metals each face has its own zero, its vacuum level, so a change of binding energy between faces includes that of their potentials, and spectra wouldn't show it as it stands. Members can differ in their site and coverage, and their own records have the known errors."], "members": [{"member": "bare Cu(111)", "note": "1s of C in MeCHO, bonded to H, O and C; counted from free MeCHO's C bonded to H, O and C", "r²SCAN": -3.34, "RPBE": -3.58, "PBEsol": -3.28}, {"member": "bare Co(0001)", "note": "1s of C in MeCHO, bonded to H, O and C, and to Co of the surface; counted from free MeCHO's C bonded to H, O and C", "r²SCAN": -4.35, "RPBE": -4.25, "PBEsol": -3.94}, {"member": "bare Ru(0001)", "note": "1s of C in MeCHO, bonded to H, O and C, and to 2 Ru of the surface; counted from free MeCHO's C bonded to H, O and C", "r²SCAN": -3.41, "RPBE": -3.39, "PBEsol": -3.1}, {"member": "Ru(0001), with a quarter layer of O in hcp hollows (2×2)", "note": "1s of C in MeCHO, bonded to H, O and C; counted from free MeCHO's C bonded to H, O and C", "r²SCAN": -3.29, "RPBE": -3.45, "PBEsol": -3.19}, {"member": "bare Mo(110)", "note": "1s of C in MeCHO, bonded to H, O and C, and to 2 Mo of the surface; counted from free MeCHO's C bonded to H, O and C", "r²SCAN": -3.97, "RPBE": -3.93, "PBEsol": -3.65}, {"member": "Mo(110), with half a layer of O in threefold hollows (2×1)", "note": "1s of C in MeCHO, bonded to H, O and C, and to 2 Mo of the surface; counted from free MeCHO's C bonded to H, O and C", "r²SCAN": -4.08, "RPBE": -4.02, "PBEsol": -3.77}, {"member": "bare W(110)", "note": "1s of C in MeCHO, bonded to H, O and C, and to 2 W of the surface; counted from free MeCHO's C bonded to H, O and C; its sort is unchecked against measurements", "r²SCAN": -3.46, "RPBE": -3.47, "PBEsol": -3.26}, {"member": "bare TiN(100)", "note": "1s of C in MeCHO, bonded to H, O and C, and to Ti of the surface; counted from free MeCHO's C bonded to H, O and C; its sort is unchecked against measurements", "r²SCAN": -6.81, "RPBE": -6.73, "PBEsol": -6.52}, {"member": "hydroxylated monoclinic HfO₂(-111), with 2.3 terminal OH and 2.3 bridging OH per nm²", "note": "1s of C in MeCHO, bonded to H, O and C, and to O of the surface; counted from free MeCHO's C bonded to H, O and C; its sort is unchecked against measurements", "r²SCAN": -1.64, "HSE06": -1.65, "PBEsol": -1.65}, {"member": "amorphous SiO₂ with 4.1 OH per nm²", "note": "1s of C in MeCHO (which has no bond to the surface), bonded to H, O and C; counted from free MeCHO's C bonded to H, O and C; its own record has a doubt; its sort is unchecked against measurements. Its energy was slow to settle, probably as electrons drifted into a level that the hole pulls down, so every functional's value may include some or all of that transfer. Its values, but for PBEsol's, are from a second start, which stops sooner, with less transfer of electrons, and where a transfer is real the first may be the better.", "HSE06": 0.46}, {"member": "α-cristobalite SiO₂(101) with 4.9 single silanols per nm²", "note": "1s of C in MeCHO (which has no bond to the surface), bonded to H, O and C; counted from free MeCHO's C bonded to H, O and C; its own record has a doubt; its sort is unchecked against measurements. Its energy was slow to settle, probably as electrons drifted into a level that the hole pulls down, so every functional's value may include some or all of that transfer. Its values, but for PBEsol's, are from a second start, which stops sooner, with less transfer of electrons, and where a transfer is real the first may be the better.", "HSE06": 0.35, "PBEsol": 0.12}]}, {"quantity": "shift from free MeCHO's C bonded to 3 H and C, in eV", "methods_and_checks": ["Plane-wave PAW DFT in VASP 6.6.1, as the difference of total energies with and without a core hole, corrected on a surface for the hole's periodic images. Each functional takes the same structure, which r²SCAN+rVV10 in our DFT code relaxed, mostly from a learned potential's proposal. Each element's binding energies are tied to one measured line, so the functionals' agreement on their size shows little, and it's their changes between members that test them. The runs have a frozen core, and on our test molecules r²SCAN's 2p shifts of Al, Si, P and S were on average 6 to 7% larger than all-electron PySCF's, by up to 0.6 eV, and some metals' were off by as large a share or more. A small shift whose initial- and final-state parts nearly cancel can be off by a larger one. A member with unlike atoms of an element gives the sort that its note names. Unless the quantity names an element, that atom can be of another element from one member to the next, as the one that binds comes first. Outside metals each face has its own zero, its vacuum level, so a change of binding energy between faces includes that of their potentials, and spectra wouldn't show it as it stands. Members can differ in their site and coverage, and their own records have the known errors."], "members": [{"member": "bare Cu(111)", "note": "1s of C in MeCHO, bonded to 3 H and C; counted from free MeCHO's C bonded to 3 H and C; its own record has a doubt. With a hole in every cell the work function is under 2 eV, so the species probably draws too many electrons.", "r²SCAN": -0.59, "RPBE": -0.78, "PBEsol": -0.63}, {"member": "bare Co(0001)", "note": "1s of C in MeCHO, bonded to 3 H and C; counted from free MeCHO's C bonded to 3 H and C", "r²SCAN": -1.94, "RPBE": -2.07, "PBEsol": -1.9}, {"member": "bare Ru(0001)", "note": "1s of C in MeCHO, bonded to 3 H and C; counted from free MeCHO's C bonded to 3 H and C", "r²SCAN": -1.89, "RPBE": -1.99, "PBEsol": -1.81}, {"member": "Ru(0001), with a quarter layer of O in hcp hollows (2×2)", "note": "1s of C in MeCHO, bonded to 3 H and C; counted from free MeCHO's C bonded to 3 H and C; its own record has a doubt. With a hole in every cell the work function is under 2 eV, so the species probably draws too many electrons.", "r²SCAN": -0.64, "RPBE": -0.77, "PBEsol": -0.67}, {"member": "bare Mo(110)", "note": "1s of C in MeCHO, bonded to 3 H and C; counted from free MeCHO's C bonded to 3 H and C", "r²SCAN": -2.15, "RPBE": -2.24, "PBEsol": -2.06}, {"member": "Mo(110), with half a layer of O in threefold hollows (2×1)", "note": "1s of C in MeCHO, bonded to 3 H and C; counted from free MeCHO's C bonded to 3 H and C", "r²SCAN": -2.2, "RPBE": -2.22, "PBEsol": -2.09}, {"member": "bare W(110)", "note": "1s of C in MeCHO, bonded to 3 H and C; counted from free MeCHO's C bonded to 3 H and C; its sort is unchecked against measurements", "r²SCAN": -1.79, "RPBE": -1.94, "PBEsol": -1.81}, {"member": "bare TiN(100)", "note": "1s of C in MeCHO, bonded to 3 H and C; counted from free MeCHO's C bonded to 3 H and C; its own record has a doubt; its sort is unchecked against measurements. With a hole in every cell the work function is under 2 eV, so the species probably draws too many electrons.", "r²SCAN": -3.77, "RPBE": -3.82, "PBEsol": -3.69}, {"member": "hydroxylated monoclinic HfO₂(-111), with 2.3 terminal OH and 2.3 bridging OH per nm²", "note": "1s of C in MeCHO, bonded to 3 H and C; counted from free MeCHO's C bonded to 3 H and C; its sort is unchecked against measurements", "r²SCAN": -1.88, "HSE06": -1.89, "PBEsol": -1.9}, {"member": "amorphous SiO₂ with 4.1 OH per nm²", "note": "1s of C in MeCHO (which has no bond to the surface), bonded to 3 H and C; counted from free MeCHO's C bonded to 3 H and C; its sort is unchecked against measurements", "r²SCAN": -0.15, "HSE06": -0.17, "PBEsol": -0.22}, {"member": "α-cristobalite SiO₂(101) with 4.9 single silanols per nm²", "note": "1s of C in MeCHO (which has no bond to the surface), bonded to 3 H and C; counted from free MeCHO's C bonded to 3 H and C; its sort is unchecked against measurements", "r²SCAN": -0.03, "HSE06": -0.03, "PBEsol": -0.09}], "agreement": {"margin": 0.1, "all methods": {"on_each_member's_sign": {"agree": 10, "disagree": 0, "too_close_to_tell": 1}, "on_each_pair's_order": {"agree": 47, "disagree": 0, "too_close_to_tell": 8}}, "PBEsol against r²SCAN": {"on_each_member's_sign": {"agree": 10, "disagree": 0, "too_close_to_tell": 1}, "on_each_pair's_order": {"agree": 47, "disagree": 0, "too_close_to_tell": 8}, "mean_difference": 0.0145, "mean_absolute_difference_as_percent_of_the_mean_size": 3.8, "mean_absolute_difference_in_changes_between_members_as_percent_of_their_mean_size": 6.2}, "RPBE against r²SCAN": {"on_each_member's_sign": {"agree": 8, "disagree": 0}, "on_each_pair's_order": {"agree": 24, "disagree": 0, "too_close_to_tell": 4}, "mean_difference": -0.108, "mean_absolute_difference_as_percent_of_the_mean_size": 5.7, "mean_absolute_difference_in_changes_between_members_as_percent_of_their_mean_size": 5.9}, "HSE06 against r²SCAN": {"on_each_member's_sign": {"agree": 2, "disagree": 0, "too_close_to_tell": 1}, "on_each_pair's_order": {"agree": 3, "disagree": 0}, "mean_difference": -0.01, "mean_absolute_difference_as_percent_of_the_mean_size": 1.5, "mean_absolute_difference_in_changes_between_members_as_percent_of_their_mean_size": 1.1}}}, {"quantity": "shift from the substrate's own line, of a surface atom that the species has changed, in eV", "methods_and_checks": ["Plane-wave PAW DFT in VASP 6.6.1, as the difference of total energies with and without a core hole, corrected on a surface for the hole's periodic images. Each functional takes the same structure, which r²SCAN+rVV10 in our DFT code relaxed, mostly from a learned potential's proposal. Each element's binding energies are tied to one measured line, so the functionals' agreement on their size shows little, and it's their changes between members that test them. The runs have a frozen core, and on our test molecules r²SCAN's 2p shifts of Al, Si, P and S were on average 6 to 7% larger than all-electron PySCF's, by up to 0.6 eV, and some metals' were off by as large a share or more. A small shift whose initial- and final-state parts nearly cancel can be off by a larger one. A member with unlike atoms of an element gives the sort that its note names. Unless the quantity names an element, that atom can be of another element from one member to the next, as the one that binds comes first. Outside metals each face has its own zero, its vacuum level, so a change of binding energy between faces includes that of their potentials, and spectra wouldn't show it as it stands. Members can differ in their site and coverage, and their own records have the known errors."], "members": [{"member": "bare Cu(111)", "note": "2p3/2 of surface Cu bonded to 9 Cu, and to O of the species", "r²SCAN": -0.36, "RPBE": -0.36, "PBEsol": -0.36}, {"member": "bare Co(0001)", "note": "2p3/2 of surface Co bonded to 9 Co, and to C and O of the species; its own record has a doubt", "r²SCAN": 0.0, "RPBE": 0.0, "PBEsol": -0.03}, {"member": "bare Ru(0001)", "note": "3d5/2 of surface Ru bonded to 9 Ru, and to O of the species", "r²SCAN": -0.18, "RPBE": -0.17, "PBEsol": -0.15}, {"member": "Ru(0001), with a quarter layer of O in hcp hollows (2×2)", "note": "3d5/2 of surface Ru bonded to 9 Ru, and to O of the species", "r²SCAN": -0.25, "RPBE": -0.23, "PBEsol": -0.2}, {"member": "bare Mo(110)", "note": "3d5/2 of surface Mo bonded to 10 Mo, and to O of the species", "r²SCAN": -0.04, "RPBE": -0.06, "PBEsol": -0.05}, {"member": "Mo(110), with half a layer of O in threefold hollows (2×1)", "note": "3d5/2 of surface Mo bonded to O and 10 Mo, and to O and C of the species", "r²SCAN": 0.42, "RPBE": 0.37, "PBEsol": 0.36}, {"member": "bare W(110)", "note": "4f7/2 of surface W bonded to 10 W, and to O of the species; its sort is unchecked against measurements", "r²SCAN": -0.02, "RPBE": -0.01, "PBEsol": 0.0}, {"member": "bare TiN(100)", "note": "2p3/2 of surface Ti bonded to 5 N, and to O of the species; its sort is unchecked against measurements", "r²SCAN": 0.77, "RPBE": 0.66, "PBEsol": 0.62}, {"member": "hydroxylated monoclinic HfO₂(-111), with 2.3 terminal OH and 2.3 bridging OH per nm²", "note": "4f7/2 of surface Hf bonded to 5 O, and to O of the species; its sort is unchecked against measurements", "r²SCAN": -0.11, "HSE06": -0.09, "PBEsol": -0.11}], "agreement": {"margin": 0.1, "all methods": {"on_each_member's_sign": {"agree": 5, "disagree": 0, "too_close_to_tell": 4}, "on_each_pair's_order": {"agree": 26, "disagree": 0, "too_close_to_tell": 10}}, "PBEsol against r²SCAN": {"on_each_member's_sign": {"agree": 6, "disagree": 0, "too_close_to_tell": 3}, "on_each_pair's_order": {"agree": 26, "disagree": 0, "too_close_to_tell": 10}, "mean_difference": -0.0167, "mean_absolute_difference_as_percent_of_the_mean_size": 16.3, "mean_absolute_difference_in_changes_between_members_as_percent_of_their_mean_size": 16.9}, "RPBE against r²SCAN": {"on_each_member's_sign": {"agree": 5, "disagree": 0, "too_close_to_tell": 3}, "on_each_pair's_order": {"agree": 24, "disagree": 0, "too_close_to_tell": 4}, "mean_difference": -0.0175, "mean_absolute_difference_as_percent_of_the_mean_size": 10.8, "mean_absolute_difference_in_changes_between_members_as_percent_of_their_mean_size": 11.0}}}, {"quantity": "O 1s binding energy from the clean face's vacuum level, in eV", "methods_and_checks": ["Plane-wave PAW DFT in VASP 6.6.1, as the difference of total energies with and without a core hole, corrected on a surface for the hole's periodic images. Each functional takes the same structure, which r²SCAN+rVV10 in our DFT code relaxed, mostly from a learned potential's proposal. Each element's binding energies are tied to one measured line, so the functionals' agreement on their size shows little, and it's their changes between members that test them. The runs have a frozen core, and on our test molecules r²SCAN's 2p shifts of Al, Si, P and S were on average 6 to 7% larger than all-electron PySCF's, by up to 0.6 eV, and some metals' were off by as large a share or more. A small shift whose initial- and final-state parts nearly cancel can be off by a larger one. A member with unlike atoms of an element gives the sort that its note names. Unless the quantity names an element, that atom can be of another element from one member to the next, as the one that binds comes first. Outside metals each face has its own zero, its vacuum level, so a change of binding energy between faces includes that of their potentials, and spectra wouldn't show it as it stands. Members can differ in their site and coverage, and their own records have the known errors."], "members": [{"member": "hydroxylated monoclinic HfO₂(-111), with 2.3 terminal OH and 2.3 bridging OH per nm²", "note": "1s of O in MeCHO, bonded to C, and to Hf of the surface; its sort is unchecked against measurements", "r²SCAN": 535.69, "HSE06": 535.65, "PBEsol": 535.79}, {"member": "amorphous SiO₂ with 4.1 OH per nm²", "note": "1s of O in MeCHO (which has no bond to the surface), bonded to C; its own record has a doubt; its sort is unchecked against measurements. Its energy was slow to settle, probably as electrons drifted into a level that the hole pulls down, so every functional's value may include some or all of that transfer.", "HSE06": 539.05, "PBEsol": 539.09}, {"member": "α-cristobalite SiO₂(101) with 4.9 single silanols per nm²", "note": "1s of O in MeCHO (which has no bond to the surface), bonded to C; its own record has a doubt; its sort is unchecked against measurements. Its energy was slow to settle, probably as electrons drifted into a level that the hole pulls down, so every functional's value may include some or all of that transfer.", "HSE06": 538.92, "PBEsol": 538.95}]}, {"quantity": "C 1s binding energy from the clean face's vacuum level, in eV", "methods_and_checks": ["Plane-wave PAW DFT in VASP 6.6.1, as the difference of total energies with and without a core hole, corrected on a surface for the hole's periodic images. Each functional takes the same structure, which r²SCAN+rVV10 in our DFT code relaxed, mostly from a learned potential's proposal. Each element's binding energies are tied to one measured line, so the functionals' agreement on their size shows little, and it's their changes between members that test them. The runs have a frozen core, and on our test molecules r²SCAN's 2p shifts of Al, Si, P and S were on average 6 to 7% larger than all-electron PySCF's, by up to 0.6 eV, and some metals' were off by as large a share or more. A small shift whose initial- and final-state parts nearly cancel can be off by a larger one. A member with unlike atoms of an element gives the sort that its note names. Unless the quantity names an element, that atom can be of another element from one member to the next, as the one that binds comes first. Outside metals each face has its own zero, its vacuum level, so a change of binding energy between faces includes that of their potentials, and spectra wouldn't show it as it stands. Members can differ in their site and coverage, and their own records have the known errors."], "members": [{"member": "hydroxylated monoclinic HfO₂(-111), with 2.3 terminal OH and 2.3 bridging OH per nm²", "note": "1s of C in MeCHO, bonded to H, O and C, and to O of the surface; its sort is unchecked against measurements", "r²SCAN": 292.42, "HSE06": 292.52, "PBEsol": 292.38}, {"member": "amorphous SiO₂ with 4.1 OH per nm²", "note": "1s of C in MeCHO (which has no bond to the surface), bonded to H, O and C; its own record has a doubt; its sort is unchecked against measurements. Its energy was slow to settle, probably as electrons drifted into a level that the hole pulls down, so every functional's value may include some or all of that transfer. Its values, but for PBEsol's, are from a second start, which stops sooner, with less transfer of electrons, and where a transfer is real the first may be the better.", "HSE06": 294.62, "PBEsol": 294.28}, {"member": "α-cristobalite SiO₂(101) with 4.9 single silanols per nm²", "note": "1s of C in MeCHO (which has no bond to the surface), bonded to H, O and C; its own record has a doubt; its sort is unchecked against measurements. Its energy was slow to settle, probably as electrons drifted into a level that the hole pulls down, so every functional's value may include some or all of that transfer. Its values, but for PBEsol's, are from a second start, which stops sooner, with less transfer of electrons, and where a transfer is real the first may be the better.", "HSE06": 294.52, "PBEsol": 294.15}]}]}